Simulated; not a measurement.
{"material": "amorphous Al₅₄La₄₆ oxide", "family": "amorphous high-κ oxides", "design": {"base": "Al", "second": "La", "second_percent": 46, "third": null, "third_percent": 0, "fourth": null, "fourth_percent": 0, "nitrogen": 0}, "nominal_atomic_percent": {"Al": 21.6, "La": 18.4, "O": 60.0}, "method": "One cell of this glass, which learned potentials quenched from the melt and DFT then relaxed. One cell's values scatter about the glass's. Springs kept the hot anions from pairing. So fast a quench leaves more disorder than a real glass has, and the composition may really crystallise or unmix. VASP then calculated the cells in r²SCAN+rVV10 at one k-point, without spin. A cell counts as relaxed if no force is over 0.15 eV/Å. A learned potential proposes how the ions follow a strain or a field, and directions in which it slides are pinned. That can leave one cell's modulus a fifth too high. The moduli are Voigt's averages, an upper bound. Neighbours are counted within 1.32 times the cation's usual distance to its three nearest anions, and their means are over the cations. The mean bond length averages each kind of bond's median. The formation energy is from the elements' crystals and molecules, whose runs had their own cutoff and k-meshes, with no correction. The electrons' responses are plain r²SCAN's. The spectrum is of independent electrons on a finer mesh, with the empty bands raised by HSE06's shift. Tauc's line is fitted where α is 30,000 to 200,000 per cm, and no gap is given where it ends well below the cells' lowest transitions. The index is at 633 nm, from ε∞ in a finite field, with that spectrum's dispersion.", "check_against_measurements": {"summary": "Against measurements on dense films and bulk glasses of oxides and oxynitrides, this method's mean error, and its root-mean-square error in a change, were: density 1% low and 5% (45 cases); Young's modulus 18% low and 21% (29 cases); index 1% high and 3% (34 cases); dielectric constant κ 3% low and 37% (76 cases); Tauc gap 13% low and 23% (31 cases, and 1 with no value). Over amorphous materials of all sorts, they were 1% high and 2% for 50 bond lengths, and 1% high and 13% for 53 coordination numbers. No formation energy or thermal conductivity was compared.", "properties": {"density": {"bar": "met", "least_change_taken_as_resolved": "12%"}, "Young's modulus": {"bar": "missed, with an error in a change of 21% (23% among films), against a bar of 11% and 64% for predicting no change", "least_change_taken_as_resolved": "26%"}, "refractive index": {"bar": "missed, with an error in a change of 4.1% among films, against a bar of 3.5% and 19% for predicting no change", "least_change_taken_as_resolved": "7%"}, "dielectric constant κ": {"bar": "missed, with an error in a change of 37% (45% among films), against a bar of 15% and 90% for predicting no change", "least_change_taken_as_resolved": "57%"}, "Tauc gap": {"bar": "missed, with an error in a change of 23%, against a bar of 9% and 39% for predicting no change", "least_change_taken_as_resolved": "26%"}, "mean bond length": {"bar": "missed, with an error in a change of 2.7% among films, against a bar of 2% and 22% for predicting no change", "least_change_taken_as_resolved": "4%"}, "mean coordination number": {"bar": "missed, with an error in a change of 13% (15% among films), against a bar of 10% and 69% for predicting no change", "least_change_taken_as_resolved": "17%"}}}, "known_limit": "In the comparison with measurements, five of nine films with much La or Zr had a calculated κ of 1.6 to 1.8 times the measured one, though two of LaLuO₃ had a third too little. So a rise in κ that comes from adding either may not be real.", "atoms_in_the_cell": {"Al": 22, "La": 18, "O": 60}, "density_g_per_cm3": 4.801, "youngs_modulus_gpa": 94.718, "mean_coordination": 5.45, "mean_bond_length_angstrom": 2.203, "formation_energy_ev_per_atom": -3.468, "bulk_modulus_gpa": 80.424, "shear_modulus_gpa": 36.326, "failures": [], "structure_from_the_learned_potential": {"cubic_cell_side_angstrom": 11.192, "positions_angstrom": {"Al": [[9.85, 10.077, 9.213], [4.12, 1.054, 8.666], [7.53, 3.83, 10.859], [9.756, 8.672, 1.021], [2.032, 9.078, 5.062], [3.983, 8.814, 10.105], [0.725, 5.117, 9.539], [10.996, 4.457, 7.24], [6.229, 2.031, 4.934], [0.223, 1.942, 1.859], [4.735, 10.546, 6.469], [5.716, 6.086, 9.643], [5.721, 8.41, 8.047], [6.632, 11.012, 9.539], [3.641, 3.993, 9.334], [6.781, 6.045, 6.396], [7.825, 3.449, 7.75], [7.726, 9.364, 3.402], [2.976, 2.739, 0.956], [0.982, 7.965, 2.859], [4.582, 0.083, 0.344], [7.737, 6.261, 4.063]], "La": [[1.672, 9.639, 8.088], [7.699, 0.901, 1.776], [1.759, 4.472, 4.253], [4.731, 7.62, 4.217], [10.356, 7.463, 6.168], [10.057, 2.158, 9.901], [9.315, 3.22, 4.843], [3.188, 6.277, 7.211], [3.432, 0.665, 3.826], [2.746, 6.046, 0.701], [10.686, 10.822, 4.108], [1.505, 1.827, 6.863], [7.95, 0.1, 6.523], [5.543, 4.316, 2.48], [1.508, 10.643, 0.374], [6.185, 8.17, 0.978], [8.916, 6.581, 9.778], [10.228, 5.161, 1.659]], "O": [[10.112, 1.107, 5.743], [6.275, 0.356, 11.186], [2.441, 5.313, 9.391], [6.273, 5.479, 4.718], [1.057, 0.527, 2.54], [5.465, 0.551, 5.432], [4.797, 6.599, 2.057], [5.749, 9.47, 9.67], [3.036, 4.016, 2.192], [7.168, 2.607, 6.336], [3.512, 0.297, 10.129], [7.022, 3.053, 1.133], [1.062, 6.255, 2.577], [8.369, 11.056, 9.046], [7.209, 7.684, 3.217], [4.563, 7.134, 10.565], [11.009, 3.199, 3.015], [0.461, 5.795, 11.088], [0.075, 11.134, 9.562], [0.148, 8.504, 4.315], [8.194, 6.864, 5.65], [1.641, 7.998, 6.46], [10.909, 5.952, 8.283], [6.814, 7.317, 8.977], [6.297, 10.075, 2.665], [5.442, 7.123, 6.711], [4.865, 5.0, 8.602], [9.577, 3.333, 7.361], [2.168, 8.862, 10.22], [8.974, 7.098, 0.951], [3.78, 1.202, 1.46], [1.313, 2.333, 0.524], [7.676, 2.844, 9.396], [3.323, 6.009, 4.949], [4.189, 9.572, 0.626], [9.257, 4.325, 10.853], [8.916, 9.77, 2.117], [3.336, 2.575, 8.401], [5.806, 0.812, 8.38], [6.202, 9.699, 6.973], [10.314, 9.226, 7.764], [1.396, 10.681, 5.472], [2.523, 8.63, 3.376], [3.912, 3.703, 11.021], [10.631, 5.126, 5.576], [9.943, 1.418, 1.025], [7.513, 5.135, 7.666], [8.529, 4.978, 3.261], [3.898, 8.502, 8.294], [9.58, 8.953, 10.492], [5.013, 2.664, 3.893], [1.517, 4.166, 6.682], [0.386, 3.507, 8.925], [7.683, 1.643, 3.974], [6.782, 5.418, 10.839], [3.796, 9.535, 5.37], [0.26, 8.829, 1.505], [8.551, 9.852, 4.852], [3.363, 0.116, 7.365], [2.244, 2.203, 4.851]]}}, "structure_relaxed_by_dft": {"cubic_cell_side_angstrom": 11.192, "positions_angstrom": {"Al": [[9.844, 10.071, 9.218], [4.124, 1.052, 8.66], [7.55, 3.84, 10.856], [9.744, 8.692, 1.038], [2.019, 9.069, 5.067], [3.992, 8.822, 10.107], [0.722, 5.106, 9.535], [10.984, 4.446, 7.233], [6.232, 2.028, 4.929], [0.215, 1.939, 1.853], [4.733, 10.537, 6.47], [5.749, 6.087, 9.625], [5.736, 8.423, 8.055], [6.652, 11.022, 9.534], [3.657, 3.986, 9.338], [6.77, 6.039, 6.412], [7.817, 3.456, 7.756], [7.706, 9.384, 3.419], [2.976, 2.744, 0.954], [0.975, 7.972, 2.856], [4.592, 0.077, 0.337], [7.717, 6.266, 4.07]], "La": [[1.673, 9.625, 8.091], [7.695, 0.908, 1.789], [1.751, 4.461, 4.252], [4.714, 7.616, 4.216], [10.352, 7.454, 6.175], [10.065, 2.157, 9.895], [9.297, 3.241, 4.851], [3.191, 6.274, 7.214], [3.461, 0.651, 3.808], [2.747, 6.054, 0.683], [10.686, 10.825, 4.125], [1.508, 1.813, 6.851], [7.941, 0.123, 6.514], [5.56, 4.321, 2.459], [1.512, 10.637, 0.372], [6.195, 8.172, 0.967], [8.952, 6.61, 9.785], [10.215, 5.166, 1.666]], "O": [[10.126, 1.13, 5.74], [6.289, 0.353, 11.188], [2.44, 5.293, 9.383], [6.252, 5.481, 4.726], [1.049, 0.519, 2.53], [5.457, 0.557, 5.44], [4.796, 6.604, 2.047], [5.764, 9.476, 9.677], [3.031, 4.024, 2.189], [7.159, 2.634, 6.325], [3.524, 0.271, 10.118], [7.046, 3.062, 1.132], [1.049, 6.259, 2.567], [8.382, 11.067, 9.012], [7.183, 7.705, 3.243], [4.582, 7.136, 10.537], [10.984, 3.188, 3.016], [0.455, 5.8, 11.078], [0.083, 11.121, 9.533], [0.151, 8.494, 4.322], [8.182, 6.852, 5.66], [1.65, 7.981, 6.467], [10.9, 5.94, 8.281], [6.846, 7.335, 8.975], [6.282, 10.106, 2.669], [5.438, 7.128, 6.728], [4.879, 4.995, 8.601], [9.564, 3.333, 7.352], [2.178, 8.839, 10.238], [8.976, 7.107, 0.976], [3.768, 1.192, 1.442], [1.307, 2.348, 0.524], [7.688, 2.838, 9.402], [3.306, 6.009, 4.956], [4.192, 9.571, 0.627], [9.279, 4.334, 10.845], [8.902, 9.779, 2.141], [3.328, 2.569, 8.411], [5.809, 0.813, 8.378], [6.21, 9.701, 6.966], [10.3, 9.14, 7.814], [1.366, 10.654, 5.525], [2.515, 8.648, 3.368], [3.928, 3.709, 11.029], [10.624, 5.132, 5.569], [9.941, 1.403, 1.007], [7.513, 5.145, 7.692], [8.485, 4.974, 3.248], [3.908, 8.526, 8.292], [9.524, 8.991, 10.524], [5.049, 2.623, 3.829], [1.494, 4.143, 6.658], [0.381, 3.501, 8.907], [7.703, 1.6, 4.005], [6.805, 5.429, 10.836], [3.792, 9.545, 5.351], [0.251, 8.845, 1.508], [8.551, 9.854, 4.868], [3.365, 0.112, 7.362], [2.26, 2.187, 4.832]]}}, "run_times": ["melt and quench on the learned potential PET-MAD-S 1.6 (with VASP's single points, to correct its pressure), 6 runs (100 atoms): 3,778 to 7,904 s each on 4 vCPUs (AMD EPYC, Intel Xeon).", "r²SCAN+rVV10 relaxation in VASP, 6 runs (100 atoms): 300 to 2,485 s each on 16 vCPUs (AMD EPYC, Intel Xeon).", "r²SCAN response to a field in VASP, 4 runs (100 atoms): 2,413 to 3,812 s each on 16 vCPUs (AMD EPYC).", "r²SCAN+rVV10 force constants in VASP, 4 runs (100 atoms): 743 to 1,813 s each on 16 vCPUs (AMD EPYC, Intel Xeon).", "r²SCAN+rVV10 elastic constants in VASP, 6 runs (100 atoms): 1,169 to 2,961 s each on 16 vCPUs (AMD EPYC, Intel Xeon).", "HSE06 levels in VASP, 4 runs (100 atoms): 340 to 462 s each on 16 vCPUs (AMD EPYC, Intel Xeon).", "r²SCAN optical spectrum in VASP, 4 runs (100 atoms): 1,142 to 1,576 s each on 16 vCPUs (AMD EPYC, Intel Xeon).", "r²SCAN response to a field in VASP (again, by damped steps, as the Born charges had missed their sum rule) (100 atoms): 3,593 s on 16 vCPUs (AMD EPYC)."]}